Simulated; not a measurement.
{"formula": "Ca5Pd2Ge", "space_group": "I4/mcm", "property": "a calculation that gave no result", "of": {"calculation": "the spins' linear response", "settings": {"transition": "Curie", "functional": "r2SCAN"}}, "method": {"name": "the spins' linear response, for the crystal as relaxed in r²SCAN", "program": "dft"}, "caution": "The crystal's structure or ground state is in some doubt; see the notes after the results.", "structure": {"cell": {"a": 7.719, "c": 14.225}, "sites": [["Ca", "4c", 0, 0, 0], ["Ca", "16l", 0.1724, 0.6724, 0.142], ["Pd", "8h", 0.3766, 0.8766, 0], ["Ge", "4a", 0, 0, 0.25]], "relaxed_in": "r²SCAN", "starting_structure": "a calculated one from the Alexandria database"}, "ground_state": {"method": "r²SCAN", "program": "dft", "energy_above_hull_meV_per_atom": 29, "magnetic_order": "ferromagnetic", "kind_of_order_is_decided_in_this_method": false}, "notes_on_the_results": {"notes": ["The calculation in r²SCAN gave no ordering temperature. In this calculation the moments die, so there is nothing to couple.", "The remaining notes are on the crystal's structure and ground state.", "The magnetic order is undecided, since the lowest states are too close to rank with confidence. DFT often gives a metal weak moments that the real one lacks, so this one's may not be real."]}, "run_times": {"this_calculation": ["r²SCAN single point (16 atoms, 32 k-points, spin-polarised, light settings): 19 s on 4 vCPUs (AMD EPYC)."]}}